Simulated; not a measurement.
{"formula": "LaRhIn2", "space_group": "Cmcm", "property": "surface energy and work function", "of": {"face": "(0 0 1)", "termination": "In, with LaRh at 1.60 Å beneath it as cut"}, "method": {"name": "r²SCAN on a slab", "program": "dft", "known_error": "In our r²SCAN tests, work functions were 0.2 eV too low on average and up to 0.7 (37 faces of 16 crystals), and five elements' mean surface energies within 21% of measurement; compounds' are untested."}, "notes": ["The surface stress is rough: in our test on one face of a metal, it went from 0.8 to 1.9 N/m with the mesh and the thickness.", "The slab is bare and stoichiometric. A learned potential (PET-OMat) chose its cut and starting positions, from which r²SCAN relaxed it. A reconstruction may have been missed, and no other thickness was tried."], "values": {"surface_energy_J_per_m2": 1.17, "work_function_eV": 4.01, "tensile_surface_stress_averaged_over_directions_N_per_m": 0.8, "outer_atoms_move_out_from_slab_middle_A": {"In": -0.13}}, "structure": {"cell": {"a": 4.577, "b": 10.157, "c": 7.994}, "sites": [["La", "4c", 0, 0.0599, 0.25], ["Rh", "4c", 0, 0.7992, 0.25], ["In", "8f", 0, 0.3493, 0.0495]], "relaxed_in": "r²SCAN", "starting_structure": "a measured one from the Crystallography Open Database", "slab": {"atoms": 16, "thickness_A": 16.0, "surface_cell": {"a": 4.58, "b": 5.57, "gamma": 65.7}}}, "ground_state": {"method": "r²SCAN", "program": "dft", "energy_above_hull_meV_per_atom": 0, "magnetic_order": "none"}, "notes_on_the_results": {"notes": ["The cut breaks 17.2 La–In (3.44 Å), 12.9 In–In (3.15 to 3.16 Å) and 8.6 Rh–In (2.83 Å) bonds per nm², for the two new faces together."]}, "run_times": {"this_property": ["The learned potential PET-OMat, first guess at the structure, which DFT may not use (8 atoms): 8 s on 4 vCPUs (Intel Xeon).", "The learned potential PET-OMat, screening and relaxations of candidate slabs, 3 runs (at most 112 atoms): from 20 s (1 face) to 1.9 min (12 faces) on 16 vCPUs (Intel Xeon), summing to 2.7 min.", "r²SCAN relaxation in a fixed cell, 3 runs (cell with vacuum): from 22 s (16 atoms, 64 k-points, 5 steps) to 77 s (32 atoms, 28 k-points, 6 steps) on 16 vCPUs (AMD EPYC), summing to 2.4 min.", "r²SCAN single point, 6 runs: from 17 s (8 atoms, 1,296 k-points) to 54 s (32 atoms, 50 k-points, cell with vacuum) on 16 vCPUs (AMD EPYC), summing to 3.0 min.", "Together these used 2.2 vCPU-hours.", "These runs were for 3 cuts of its faces together."]}}